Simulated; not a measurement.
{"formula": "RbYCuBr5", "space_group": "C2/c", "property": "effective masses", "method": {"name": "r²SCAN+rVV10 without spin–orbit coupling or phonons, as the bare bands' conductivity masses, averaged over each edge's carriers at 300 K", "program": "The DFT code and BoltzTraP2 26.3.1", "known_error": "We have no test on bands as narrow as its holes', whose masses depend strongly on the functional, and whose real carriers often hop as small polarons, while in our tests the electrons' masses of 12 semiconductors were 8% off HSE06's."}, "notes": ["A carrier's mass is the harmonic mean over directions.", "The distance to the next band is the least at one k-point, among the states within 0.1 eV of the edge.", "The remaining notes are on the crystal's structure and ground state.", "r²SCAN binds monovalent Cu in halides too weakly against divalent Cu and the metal, by 0.3 to 0.5 eV for each Cu atom in our tests against measurement. So it makes the real CuCl, CuBr and CuI unstable, and halides with less Cu too stable.", "r²SCAN+rVV10 puts Cu's and Ag's filled d levels too high, so such a compound's gap is typically 1 to 2 eV too narrow, and can close."], "values": {"electron_mass_mₑ": 0.92, "electron_masses_by_direction_mₑ": {"at 7° from c": 0.55, "along b": 1.3, "at 7° from the normal to the bc plane": 1.5}, "electron_density_of_states_mass_mₑ": 0.92, "effective_density_of_conduction_states_at_300_K_per_cm3": 2.2e+19, "conduction_bottom_at": "Γ", "distance_to_the_next_conduction_band_eV": 0.35, "hole_mass_mₑ": 5.8, "hole_masses_by_direction_mₑ": {"along b": 3.3, "at 2° from a": 5.8, "at 2° from the normal to the ab plane": 20}, "hole_density_of_states_mass_mₑ": 8.4, "effective_density_of_valence_states_at_300_K_per_cm3": 6.1e+20, "valence_top_at": "Γ", "distance_to_the_next_valence_band_eV": 0.0}, "structure": {"cell": {"a": 9.085, "b": 12.111, "c": 10.22, "beta": 111.43}, "sites": [["Rb", "4e", 0, 0.3642, 0.25], ["Y", "4a", 0, 0, 0], ["Cu", "4e", 0, 0.6875, 0.25], ["Br", "4e", 0, 0.0881, 0.25], ["Br", "8f", 0.1192, 0.2053, 0.6139], ["Br", "8f", 0.1929, 0.4199, 0.9438]], "relaxed_in": "r²SCAN+rVV10", "starting_structure": "a calculated one from the Alexandria database"}, "ground_state": {"method": "r²SCAN+rVV10", "program": "dft", "energy_above_hull_meV_per_atom": 53, "magnetic_order": "none"}, "run_times": {"this_property": ["r²SCAN+rVV10 single point with band energies, 5 runs (16 atoms, 3×3×3 k-mesh): from 13 s (bands at 210 k-points) to 43 s (bands at 320 k-points) on 16 vCPUs, summing to 1.8 min.", "BoltzTraP2, band interpolation and Boltzmann transport (16 atoms, 12 bands, 479 irreducible k-points): 4 s on 4 vCPUs (AMD EPYC).", "Together these used 28 vCPU-minutes."]}}